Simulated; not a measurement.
{"title": "On YF₃(010), one Y atom takes 3 HCOO in exchange for the surface's halide", "sort": "ligand exchange", "process": "A model of a step in thermal atomic layer etching. Materials and reagents are varied systematically, so this pair needn't be a known or workable etch.", "surface": "YF₃(010). The reacting atom is one of the top Y atoms, chosen for its low coordination. It starts with 8 F as neighbours, of which no F is terminal.", "notation": "Each energy is that of its equation's right side less the left, so it's negative where energy is released. What isn't in square brackets is a gas.", "series": [{"series": "On fluorides and fluorinated surfaces, a metal atom takes 3 HCOO in exchange for the surface's halide", "what_changes": "the surface", "here": "YF₃(010)"}, {"series": "On YF₃(010), one Y atom takes 3 of an anionic ligand in exchange for the surface's halide", "what_changes": "the ligand", "here": "HCOO"}, {"series": "On YF₃(010), one Y atom takes one HCOO after another", "what_changes": "their number", "here": 3}, {"series": "On fluorides and fluorinated surfaces, a metal atom takes as many HCOO as its valence", "what_changes": "the surface", "here": "YF₃(010)"}], "method": {"slab": "The slab was cut from the crystal, at r²SCAN+rVV10's lattice, as a stoichiometric and nonpolar one whose ending the learned potential PET-MAD chose. Both its sides were relaxed in r²SCAN+rVV10 before its lowest atoms were held. For this record DFT relaxed all but the 36 held atoms of the slab's 144 (Y₃₆F₁₀₈), in a periodic cell of 13.02 by 13.46 Å at 71° (1.66 nm²) that is 30 Å high.", "dft": "Plane-wave PAW DFT in our DFT code, with a cutoff of 570 eV (around which the plane waves fade out), the Γ point alone, Gaussian smearing of 0.02 eV and a dipole correction. Each gas is one molecule in a box, at the same cutoff. Structures were converged on r²SCAN+rVV10's own forces, to 0.03 eV/Å unless a doubt says otherwise, by our optimiser, in which a learned potential only chooses the next point. Each energy is then a single point with a search for lower electronic states, magnetic ones included. The values in HSE06-D3(BJ), rev-vdW-DF2, RPBE and ωB97M-V are such single points on r²SCAN+rVV10's structures, and not those methods' own minima or saddles. RPBE has no dispersion term, so can put a state that dispersion binds, as it does a large adsorbed molecule, far too high.", "search": "Each changed surface was searched with the potential PET-MAD-S 1.6, learned from r²SCAN without spin, with D3(BJ) added, in 432 to 480 relaxations from random starts, short hot dynamics, ligands placed anew and hops of anions. Only forms in which every ligand is whole and bonded to the reacting atom, and no other metal atom has moved by over 1.6 Å, were counted. Those counts include a deeper search, from new starts and with more moves of anions, for the surface with 2 HCOO on its Y atom and 2 F fewer, the surface with 3 HCOO on its Y atom and 3 F fewer and the surface without its Y atom and 3 F. The vacancy was also searched without the limit on moves, which gained 0.1 eV at most. Molecules' shapes and spins were searched with the learned potential OrbMol-v2. DFT relaxed the lowest one or few of each, and its own lowest is given. A lower form may exist.", "crystal": "The bulk crystal is YF₃ in the space group Pnma, relaxed in r²SCAN+rVV10, with a 4×3×5 mesh of k-points."}, "known_errors": ["This sort missed our check against the temperatures at which chlorosilanes and TiCl₄ begin to etch fluoride powders, which tests only an order. Over 17 cases, the energy of an atom's whole removal from one flat face in r²SCAN+rVV10 put 28 of 38 like pairs (74%) in the measured order, where the mark was 75% and chance gives 50%. Those cases rest on seven slabs, and no other ligand or sort of surface was tested.", "A search with twice the effort and another seed led DFT to a form of one of the changed surfaces over 0.1 eV lower in 11 of 46 repeated cases (by up to 1.33 eV). Those repeats were made without any deeper search. On halides, slabs with 1.5 to 2.1 times the atoms changed 12 cases' energies by 0.076 eV on average (2.1% of their mean size), and by at most 0.22. VASP, on the same structures and where it found the same total moments, changed 26 cases' energies by 0.035 eV on average (1.3% of their mean size), and by at most 0.18. A finer k-mesh changed 24 cases' energies by 0.007 eV on average (0.2% of their mean size), and by at most 0.08.", "With two or more ligands on the atom, one search alone can miss a far lower form. ", "Molecules and crystals passed our check of the changes between like cases, against measured or tabulated enthalpies, which include the vibrations that these energies lack. r²SCAN+rVV10's mean errors, with their shares of the enthalpies' mean size, were 0.17 eV (5%) for 19 sublimations of halides, 0.10 eV (9%) for 13 gaseous dimers and adducts, 0.31 eV (33%) for 9 gas reactions that each exchange two to four F for Cl (half of it from InF₃ alone) and 0.33 eV (35%) for 4 reactions that form gaseous acetylacetonates. In the first two groups its values mostly lie above the enthalpies. On r²SCAN+rVV10's structures the four shares were 4, 8, 50 and 52% in HSE06-D3(BJ); 11, 10, 39 and 46% in rev-vdW-DF2; 43, 42, 41 and 53% in RPBE; 4, 5, 35 and 24% in ωB97M-V.", "Energies are electronic ones, extrapolated to no smearing, with no zero-point, thermal or entropy terms and no spin–orbit coupling. They hold for this slab and coverage, and the slab's size wasn't varied for this case.", "These are differences between minima. No barrier was calculated, nor any decomposition of the ligands, and each gas is the one written molecule, though some would condense or form larger ones."], "values": [{"quantity": "energy to take up the last ligand from its acid", "definition": "[the surface with 2 HCOO on its Y atom and 2 F fewer] + HCOOH → [the surface with 3 HCOO on its Y atom and 3 F fewer] + HF", "eV": {"r²SCAN+rVV10": -0.11, "HSE06-D3(BJ)": -0.1, "rev-vdW-DF2": -0.02, "RPBE": 0.46, "ωB97M-V": -0.16}, "agreement": "The 4 methods with dispersion agree on the sign, and span 0.14 eV, or 127% of r²SCAN+rVV10's value. RPBE, without dispersion, has the opposite sign to r²SCAN+rVV10."}, {"quantity": "energy for the atom to leave with its ligands", "definition": "[the surface with 3 HCOO on its Y atom and 3 F fewer] → [the surface without its Y atom and 3 F] + Y(HCOO)₃", "eV": {"r²SCAN+rVV10": 6.4, "HSE06-D3(BJ)": 5.75, "rev-vdW-DF2": 5.35, "RPBE": 2.21, "ωB97M-V": 6.58}, "agreement": "The 4 methods with dispersion agree on the sign, and span 1.23 eV, or 19% of r²SCAN+rVV10's value. RPBE, without dispersion, has the same sign as r²SCAN+rVV10."}, {"quantity": "energy for the atom to leave as its plain halide", "definition": "[the starting surface] → [the surface without its Y atom and 3 F] + YF₃", "eV": {"r²SCAN+rVV10": 6.57, "HSE06-D3(BJ)": 5.97, "rev-vdW-DF2": 5.6, "RPBE": 3.51, "ωB97M-V": 6.66}, "agreement": "The 4 methods with dispersion agree on the sign, and span 1.06 eV, or 16% of r²SCAN+rVV10's value. RPBE, without dispersion, has the same sign as r²SCAN+rVV10."}, {"quantity": "energy of the whole removal from this site", "definition": "[the starting surface] + 3 HCOOH → [the surface without its Y atom and 3 F] + Y(HCOO)₃ + 3 HF", "eV": {"r²SCAN+rVV10": 5.94, "HSE06-D3(BJ)": 5.34, "rev-vdW-DF2": 5.17, "RPBE": 3.44, "ωB97M-V": 5.98}, "agreement": "The 4 methods with dispersion agree on the sign, and span 0.81 eV, or 14% of r²SCAN+rVV10's value. RPBE, without dispersion, has the same sign as r²SCAN+rVV10."}, {"quantity": "energy of the whole removal from the bulk crystal", "definition": "[one Y atom's share of the bulk crystal] + 3 HCOOH → Y(HCOO)₃ + 3 HF", "eV": {"r²SCAN+rVV10": 4.19, "HSE06-D3(BJ)": 3.87, "rev-vdW-DF2": 3.69, "RPBE": 2.55, "ωB97M-V": 4.14}, "agreement": "The 4 methods with dispersion agree on the sign, and span 0.50 eV, or 12% of r²SCAN+rVV10's value. RPBE, without dispersion, has the same sign as r²SCAN+rVV10."}], "notes": ["In the search for the surface with 3 HCOO on its Y atom and 3 F fewer, the learned potential met a form 0.12 eV below its own lowest, in which a ligand was no longer bonded to the reacting atom, and which DFT didn't calculate. That form was passed over, so the state may be metastable."], "states": {"about": "All of these are r²SCAN+rVV10's, unless a key names another method. An atom's number is its place in the cell, and a bonded neighbour is any atom within about 1.3 times the sum of the covalent radii. A slab's gap and edges are those of the whole thin slab at its k-points, surface states and underside included, so they aren't the material's own. Where a molecule has no bound empty level, its LUMO is a state of its box. The dipole is the whole cell's, and is positive where its positive end is on top. Numbers differ from state to state. Positions are those of the reacting atom, its ligands and their bonded neighbours, or of the atoms around a vacancy, with the vacuum along +z.", "each": [{"state": "the starting surface", "formula": "Y₃₆F₁₀₈", "bonded_neighbours_Å": {"Y27": "8 F at 2.22 to 2.46"}, "bonds_that_tie_it_to_the_surface_Å": {"Y27": [2.22, 2.22, 2.26, 2.27, 2.28, 2.32, 2.39, 2.46]}, "bader_charges_e": {"Y27": 2.43}, "gap_eV": {"r²SCAN+rVV10": 7.86, "HSE06-D3(BJ)": 9.2}, "band_edges_from_the_vacuum_eV": {"r²SCAN+rVV10": {"highest_filled": -9.48, "lowest_empty": -1.62}, "HSE06-D3(BJ)": {"highest_filled": -10.58, "lowest_empty": -1.39}}, "dipole_e_Å": 0.01, "positions_Å": "Y27 10.50 5.57 14.11; F57 12.57 6.51 14.15; F61 10.30 7.43 12.80; F67 8.23 6.51 14.16; F95 11.31 3.32 14.16; F101 11.38 5.33 11.98; F102 9.23 4.24 12.80; F124 10.25 7.39 15.37; F128 9.29 4.20 15.37"}, {"state": "the surface with 2 HCOO on its Y atom and 2 F fewer", "formula": "Y₃₆C₂H₂O₄F₁₀₆", "other_starts_relaxed_by_dft_lie_higher_by_eV": [0.14, 0.19, 0.33], "bonded_neighbours_Å": {"Y27": "F126 2.24, F102 2.29, F61 2.31, F57 2.31, F101 2.36, F95 2.38, F67 2.49, O143 2.35, O147 2.46"}, "bonds_that_tie_it_to_the_surface_Å": {"Y27": [2.24, 2.29, 2.31, 2.31, 2.36, 2.38, 2.49]}, "ligands'_bonds_to_metal_atoms_Å": ["HCOO: O143–Y27 2.35, O145–Y25 2.43, O145–Y35 2.42", "HCOO: O147–Y11 2.33, O147–Y27 2.46, O149–Y8 2.34"], "rise_from_its_starting_place_Å": 0.08, "bader_charges_e": {"Y27": 2.42, "O143": -1.26, "O145": -1.33, "O147": -1.33, "O149": -1.26, "sum over the ligands": -1.55}, "gap_eV": {"r²SCAN+rVV10": 5.82, "HSE06-D3(BJ)": 7.23}, "dipole_e_Å": 0.3}, {"state": "the surface with 3 HCOO on its Y atom and 3 F fewer", "formula": "Y₃₆C₃H₃O₆F₁₀₅", "other_starts_relaxed_by_dft_lie_higher_by_eV": [0.24, 0.39], "bonded_neighbours_Å": {"Y27": "F57 2.27, F102 2.28, F61 2.29, F101 2.32, F95 2.37, F67 2.45, O142 2.37, O150 2.46, O146 2.46"}, "bonds_that_tie_it_to_the_surface_Å": {"Y27": [2.27, 2.28, 2.29, 2.32, 2.37, 2.45]}, "ligands'_bonds_to_metal_atoms_Å": ["HCOO: O142–Y27 2.37, O144–Y25 2.43, O144–Y35 2.43", "HCOO: O146–Y11 2.34, O146–Y27 2.46, O148–Y8 2.34", "HCOO: O150–Y27 2.46, O150–Y28 2.34, O152–Y31 2.34"], "rise_from_its_starting_place_Å": 0.04, "bader_charges_e": {"Y27": 2.41, "O142": -1.27, "O144": -1.33, "O146": -1.33, "O148": -1.26, "O150": -1.33, "O152": -1.25, "sum over the ligands": -2.33}, "gap_eV": {"r²SCAN+rVV10": 5.79, "HSE06-D3(BJ)": 7.2}, "band_edges_from_the_vacuum_eV": {"r²SCAN+rVV10": {"highest_filled": -7.83, "lowest_empty": -2.03}, "HSE06-D3(BJ)": {"highest_filled": -8.73, "lowest_empty": -1.53}}, "dipole_e_Å": 0.43, "positions_Å": "Y8 13.35 8.74 14.21; Y11 9.01 8.78 14.05; Y25 13.35 2.35 14.08; Y27 10.58 5.54 14.15; Y28 8.99 2.32 14.08; Y31 6.21 5.56 14.23; Y35 14.91 5.59 14.05; F57 12.64 6.48 14.04; F61 10.37 7.42 12.86; F67 8.35 6.55 14.14; F95 11.26 3.27 14.19; F101 11.36 5.30 11.99; F102 9.24 4.21 12.87; O142 11.67 5.18 16.23; C143 12.80 4.75 16.46; O144 13.60 4.24 15.59; H145 13.19 4.81 17.49; O146 10.23 7.51 15.59; C147 11.08 7.93 16.47; O148 12.22 8.32 16.22; H149 10.73 7.94 17.51; O150 9.16 4.12 15.57; C151 8.37 4.59 16.47; O152 7.28 5.13 16.26; H153 8.72 4.49 17.51"}, {"state": "HCOOH", "formula": "CH₂O₂", "bonded_neighbours_Å": {"H1": "O2 0.97"}, "bader_charges_e": {"H1": 0.59, "O4": -1.21}}, {"state": "HF", "formula": "HF", "bonded_neighbours_Å": {"H1": "F2 0.92"}, "bader_charges_e": {"H1": 0.72, "F2": -0.72}}, {"state": "the surface without its Y atom and 3 F", "formula": "Y₃₅F₁₀₅", "other_starts_relaxed_by_dft_lie_higher_by_eV": [0.08, 0.15], "bonded_neighbours_Å": {"F100": "Y27 2.15, Y29 2.22", "F60": "Y11 2.14, Y12 2.28", "F99": "Y12 2.16, Y26 2.18", "F124": "Y11 2.20, Y30 2.24", "F93": "Y25 2.17, Y27 2.21", "Y27": "F100 2.15, F96 2.20, F93 2.21, F103 2.22, F107 2.28, F125 2.28, F102 2.41", "Y11": "F60 2.14, F124 2.20, F70 2.23, F121 2.24, F64 2.25, F66 2.28, F57 2.48", "F56": "Y8 2.17, Y34 2.24"}, "gap_eV": {"r²SCAN+rVV10": 7.24, "HSE06-D3(BJ)": 8.47}, "dipole_e_Å": 0.33, "positions_Å": "Y11 9.01 8.77 13.99; Y27 9.16 2.35 14.03; F56 13.67 7.05 15.16; F60 10.40 7.58 12.88; F93 11.24 2.96 14.44; F99 11.41 5.34 11.85; F100 9.31 4.11 12.81; F124 8.19 6.81 14.54"}, {"state": "Y(HCOO)₃", "formula": "YC₃H₃O₆", "bonded_neighbours_Å": {"Y1": "O8 2.29, O4 2.29, O10 2.29, O12 2.29, O2 2.29, O6 2.29, C3 2.63, C7 2.63, C11 2.63"}, "bader_charges_e": {"Y1": 2.31, "O2": -1.27, "O4": -1.27, "O6": -1.27, "O8": -1.27, "O10": -1.27, "O12": -1.27}, "homo_lumo_gap_eV": {"r²SCAN+rVV10": 5.91, "HSE06-D3(BJ)": 7.29}, "positions_Å": "Y1 8.96 7.95 9.07; O2 10.90 6.78 8.67; C3 11.52 7.87 8.46; O4 10.94 8.99 8.55; H5 12.59 7.83 8.21; O6 7.74 8.51 7.21; C7 7.16 7.39 7.25; O8 7.44 6.52 8.13; H9 6.41 7.15 6.48; O10 8.11 9.47 10.57; C11 8.21 8.62 11.50; O12 8.67 7.45 11.29; H13 7.90 8.89 12.51"}, {"state": "YF₃", "formula": "YF₃", "bonded_neighbours_Å": {"Y1": "F2 1.99, F4 1.99, F3 1.99"}, "bader_charges_e": {"Y1": 2.32, "F4": -0.77}}]}, "run_times": ["r²SCAN+rVV10 relaxation in our DFT code, with the learned potential PET-MAD choosing the steps, 14 runs (140 to 153 atoms): 48 to 157 s each on 16 vCPUs (AMD EPYC, Intel Xeon).", "r²SCAN+rVV10 single point in our DFT code, with a search for lower electronic states, 14 runs (140 to 153 atoms): 97 to 298 s each on 16 vCPUs (AMD EPYC, AMD EPYC 9755, Intel Xeon, Intel Xeon Platinum 8488C).", "search for low forms with the learned potential PET-MAD and D3(BJ), 9 runs (140 to 153 atoms): 2,313 to 5,103 s each on 16 vCPUs (AMD EPYC).", "search for low forms with the learned potential PET-MAD and D3(BJ) (144 atoms): 2,673 s on 32 vCPUs (AMD EPYC).", "rev-vdW-DF2 single point in our DFT code, with a search for lower electronic states, 5 runs (140 to 153 atoms): 47 to 261 s each on 16 vCPUs (AMD EPYC, Intel Xeon, Intel Xeon 6975P-C).", "RPBE single point in our DFT code, with a search for lower electronic states, 5 runs (140 to 153 atoms): 35 to 136 s each on 16 vCPUs (AMD EPYC, Intel Xeon, Intel Xeon Platinum 8488C).", "HSE06-D3(BJ) single point in our DFT code, with a search for lower electronic states, 2 runs (140 to 144 atoms): 19 to 22 s each on one H200.", "ωB97M-V single point in our DFT code, with a search for lower electronic states, 2 runs (140 to 144 atoms): 54 s each on one H200.", "HSE06-D3(BJ) single point in our DFT code, with a search for lower electronic states, 3 runs (140 to 153 atoms): 21 to 28 s each on one H100.", "ωB97M-V single point in our DFT code, with a search for lower electronic states, 3 runs (140 to 153 atoms): 56 to 84 s each on one H100.", "search for a molecule's low forms with the learned potential OrbMol-v2, 4 runs (2 to 13 atoms): 11 to 31 s each on 8 vCPUs (AMD EPYC, Intel Xeon).", "r²SCAN+rVV10 relaxation of a molecule in our DFT code, with the learned potential OrbMol-v2 choosing the steps, 4 runs (2 to 13 atoms): 12 to 26 s each on 16 vCPUs (AMD EPYC).", "r²SCAN+rVV10 single point of a molecule in our DFT code, with a search for lower electronic states, 3 runs (2 to 5 atoms): 32 to 41 s each on 8 vCPUs (AMD EPYC).", "rev-vdW-DF2 single point of a molecule in our DFT code, with a search for lower electronic states, 3 runs (2 to 5 atoms): 18 to 21 s each on 8 vCPUs (AMD EPYC).", "RPBE single point of a molecule in our DFT code, with a search for lower electronic states, 3 runs (2 to 5 atoms): 9 to 13 s each on 8 vCPUs (AMD EPYC).", "HSE06-D3(BJ) single point of a molecule in our DFT code, with a search for lower electronic states, 3 runs (2 to 5 atoms): 19 to 28 s each on 8 vCPUs (AMD EPYC).", "ωB97M-V single point of a molecule in our DFT code, with a search for lower electronic states, 3 runs (2 to 5 atoms): 66 to 103 s each on 8 vCPUs (AMD EPYC).", "r²SCAN+rVV10 single point of a molecule in our DFT code, with a search for lower electronic states (13 atoms): 43 s on 16 vCPUs (AMD EPYC).", "rev-vdW-DF2 single point of a molecule in our DFT code, with a search for lower electronic states (13 atoms): 56 s on 16 vCPUs (Intel Xeon).", "RPBE single point of a molecule in our DFT code, with a search for lower electronic states (13 atoms): 17 s on 16 vCPUs (AMD EPYC).", "HSE06-D3(BJ) single point of a molecule in our DFT code, with a search for lower electronic states (13 atoms): 70 s on 16 vCPUs (Intel Xeon).", "ωB97M-V single point of a molecule in our DFT code, with a search for lower electronic states (13 atoms): 495 s on 16 vCPUs (Intel Xeon).", "r²SCAN+rVV10 single point of the bulk crystal in our DFT code, with a search for lower electronic states (16 atoms): 11 s on 16 vCPUs (AMD EPYC).", "rev-vdW-DF2 single point of the bulk crystal in our DFT code, with a search for lower electronic states (16 atoms): 7 s on 16 vCPUs (AMD EPYC).", "RPBE single point of the bulk crystal in our DFT code, with a search for lower electronic states (16 atoms): 6 s on 16 vCPUs (AMD EPYC).", "HSE06-D3(BJ) single point of the bulk crystal in our DFT code, with a search for lower electronic states (16 atoms): 19 s on one H100.", "ωB97M-V single point of the bulk crystal in our DFT code, with a search for lower electronic states (16 atoms): 21 s on one H100."]}